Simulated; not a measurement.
{"formula": "HfZrRuRh", "space_group": "F-43m", "property": "Mössbauer parameters", "of": {"nucleus": "99Ru"}, "method": {"name": "r²SCAN", "program": "dft", "known_error": "In our tests its isomer shifts missed 11 measured ones by 0.06 mm/s on average, of a range of 1.9."}, "notes": ["The parameters are for atoms at rest. Velocities are for the γ ray of 89.4 keV.", "The isomer shift is against Ru metal, from the density at the nucleus by a straight line that is fitted to the measured shifts of 11 sites. Four of those are complex ions, which we calculated in salts of our own choice.", "The values leave out spin–orbit coupling."], "structure": {"cell": {"a": 6.51}, "sites": [["Hf", "4a", 0, 0, 0], ["Zr", "4b", 0.5, 0.5, 0.5], ["Ru", "4c", 0.25, 0.25, 0.25], ["Rh", "4d", 0.75, 0.75, 0.75]], "relaxed_in": "r²SCAN", "starting_structure": "a calculated one from the Open Quantum Materials Database"}, "values": {"sites": {"Ru": {"isomer_shift_mm_per_s": 0.03, "quadrupole_coupling_mm_per_s": 0}}}, "ground_state": {"method": "r²SCAN", "program": "dft", "energy_above_hull_meV_per_atom": 74, "magnetic_order": "none"}, "notes_on_the_results": {"notes": ["By Löwdin's projections, Ru's d orbitals hold 7.46 electrons. These counts move charge from anions to cations, so they compare only between sites with like neighbours, and to about 0.03 electron."]}, "run_times": {"this_property": ["r²SCAN single point with electric field gradients, 2 runs (4 atoms): 24 s (18×18×18 k-mesh) and 44 s (24×24×24 k-mesh) on 4 vCPUs (AMD EPYC).", "r²SCAN single point (4 atoms, 15×15×15 k-mesh): 19 s on 4 vCPUs (AMD EPYC).", "Together these used 5.8 vCPU-minutes."]}}